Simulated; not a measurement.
{"formula": "Y6SbTe5", "space_group": "C2/m", "property": "electric field gradients and quadrupole couplings", "method": {"name": "r²SCAN+rVV10", "program": "dft", "known_error": "In our tests on 74 crystals, 83 quadrupole couplings of various elements lay typically 10% from the measured ones, and within 25% four times in five, though small ones can be far off."}, "notes": ["The gradients are for atoms at rest. Vzz is the tensor's principal value of largest size. A coupling is the size of eQVzz/h, for the isotope's tabulated quadrupole moment Q (Stone, IAEA, INDC(NDS)-0833, 2021). A site's number counts its element's sites in the structure's order.", "Spin–orbit coupling is left out, which can move the gradients at and beside Sb and Te. In our tests it moved some heavy elements' by next to nothing, and Bi's in Bi₂Se₃ by over half."], "caution": "Some of these results are doubtful; see the notes after them.", "values": {"sites": {"Y1": {"Vzz_1e21_V_per_m2": -2.22, "asymmetry": 0.04}, "Y2": {"Vzz_1e21_V_per_m2": -2.32, "asymmetry": 0.04}, "Sb": {"Vzz_1e21_V_per_m2": 0.55, "asymmetry": 0.63, "Vzz_axis": "towards a neighbouring Y", "isotope": "121Sb", "quadrupole_coupling_size_MHz": 7.26, "highest_NQR_line_MHz": 2.04}, "Te1": {"Vzz_1e21_V_per_m2": 3.03, "asymmetry": 0.51}, "Te2": {"Vzz_1e21_V_per_m2": 0.52, "asymmetry": 0.9}, "Te3": {"Vzz_1e21_V_per_m2": -1.7, "asymmetry": 0.3}}}, "structure": {"cell": {"a": 7.541, "b": 13.074, "c": 7.508, "beta": 109.6}, "sites": [["Y", "4i", 0.2436, 0, 0.754], ["Y", "8j", 0.2445, 0.1627, 0.2438], ["Sb", "2a", 0, 0, 0], ["Te", "2d", 0, 0.5, 0.5], ["Te", "4g", 0, 0.3337, 0], ["Te", "4h", 0, 0.1696, 0.5]], "relaxed_in": "r²SCAN+rVV10", "starting_structure": "a calculated one from the Alexandria database"}, "ground_state": {"method": "r²SCAN+rVV10", "program": "dft", "energy_above_hull_meV_per_atom": 17, "magnetic_order": "none"}, "notes_on_the_results": {"notes": ["At Sb, a coarser mesh of k-points changes the gradient by 13%.", "By Löwdin's projections, Sb's p orbital along the axis of Vzz holds 1.33 electrons, and the two across it 1.33 each on average. These counts move charge from anions to cations, so they compare only between sites with like neighbours, and to about 0.03 electron. In our tests an imbalance of under 0.2 electron followed the gradient poorly.", "At Y1, Y2, Te1, Te2 and Te3, a coarser mesh of k-points may change the gradient by up to a quarter, or by 0.04 × 10²¹ V/m² where it is small.", "Where the asymmetry is near 1, Vzz's sign and axis say little."]}, "run_times": {"this_property": ["r²SCAN+rVV10 single point with electric field gradients, 2 runs (12 atoms): 19 s (294 k-points) and 29 s (576 k-points) on 16 vCPUs (AMD EPYC).", "r²SCAN+rVV10 single point (12 atoms, 294 k-points): 28 s on 16 vCPUs (AMD EPYC).", "Together these used 20 vCPU-minutes."]}}